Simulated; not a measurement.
{"formula": "KMn5Se8", "space_group": "C2/m", "property": "relaxed structure and formation energy", "method": {"name": "r²SCAN", "program": "dft", "known_error": "On magnetic metals in our tests, it missed measured formation enthalpies by 0.08 eV per atom and volumes by 2% on average. Its competing phases and elements may have used any of our builds. Put on one zero, their energies agreed within 0.13 meV per atom in nine of ten, but about one magnetic run in fifty ended in another state."}, "notes": ["A learned potential took the relaxation's first steps, and DFT finished it. No distortion of lower symmetry was looked for, except any that an order of spins or orbitals brings, so the crystal may be unstable against one.", "The hull is built from a list of measured and predicted phases of these elements, in the same method. Most of those were relaxed by a learned potential and then loosely by DFT, which in a few left the potential's cell as it was.", "In our tests the cohesive energies of 22 transition metals missed by 0.4 eV per atom on average, and a compound carries its elements' errors in proportion.", "The states at the Fermi level are averaged over about 0.1 eV.", "A label such as Mn1 counts that element's sites, in the structure's order.", "Our list of phases has no other structure of this formula, so none was compared.", "Without a U, r²SCAN can turn an insulating sulfide or selenide with moments into a metal, as r²SCAN did GaV₄S₈ in our tests, though most such metals had no gap in HSE06 either.", "r²SCAN can give a metal moments that are too large, or that the real one lacks, and can choose the wrong order.", "r²SCAN's large moments on Mn made several metals' volumes over 5% too large in our tests."], "structure": {"cell": {"a": 19.059, "b": 3.755, "c": 9.045, "beta": 104.51}, "sites": [["K", "2a", 0, 0, 0], ["Mn", "2d", 0, 0.5, 0.5], ["Mn", "4i", 0.1567, 0, 0.4721], ["Mn", "4i", 0.205, 0, 0.8403], ["Se", "4i", 0.0731, 0, 0.6573], ["Se", "4i", 0.2631, 0, 0.3443], ["Se", "4i", 0.3336, 0, 0.0075], ["Se", "4i", 0.4183, 0, 0.6813]], "relaxed_in": "r²SCAN", "before_relaxation": {"source": "a calculated one from the Alexandria database", "space_group": "C2/m", "cell": {"a": 18.877, "b": 3.698, "c": 9.052, "beta": 105.01}, "sites": [["K", "2a", 0, 0, 0], ["Mn", "2d", 0, 0.5, 0.5], ["Mn", "4i", 0.1582, 0, 0.4887], ["Mn", "4i", 0.2043, 0, 0.8391], ["Se", "4i", 0.0711, 0, 0.6634], ["Se", "4i", 0.2608, 0, 0.3436], ["Se", "4i", 0.334, 0, 0.0064], ["Se", "4i", 0.4142, 0, 0.6703]]}}, "values": {"formation_energy_eV_per_atom": -0.863, "energy_above_hull_meV_per_atom": 16, "cohesive_energy_eV_per_atom": 3.52, "band_gap_eV": 0.0, "states_at_fermi_level_per_eV_per_atom": 0.43, "unenhanced_sommerfeld_coefficient_mJ_per_K2_per_mol_of_atoms": 1.02, "density_g_per_cm3": 5.01, "volume_Å3_per_atom": 22.38, "magnetic_order": "ferromagnetic", "kind_of_order_is_decided_in_this_method": true, "net_moment_μB_per_formula_unit": 20.0, "dimensions_of_bonding": 3, "is_polar": false, "nearest_neighbours_Å": {"Mn–Se": 2.53, "K–Se": 3.47}, "neighbours": {"K": "10 Se (4 at 3.47 and 6 at 3.70 Å)", "Mn1": "6 Se (2 at 2.53 and 4 at 2.55 Å) [MnSe₆ octahedron, angles 85 to 95°]", "Mn2 and Mn3": "6 Se at 2.54 to 2.71 Å [MnSe₆ octahedron, angles 84 to 99°]", "Se1": "4 Mn (2 at 2.55, 1 at 2.58 and 1 at 2.64 Å) and 1 K at 3.70 Å", "Se2": "5 Mn (1 at 2.57, 2 at 2.68 and 2 at 2.71 Å)", "Se3 and Se4": "3 Mn at 2.53 to 2.55 Å and 2 K at 3.47 to 3.70 Å"}, "shortest_distances_of_other_pairs_Å": {"Mn–Mn": 3.23, "K–K": 3.75}, "lowest_mixture_of_other_formulas": [{"formula": "MnSe2", "space_group": "P-3m1", "share_of_atoms": 0.536, "formation_energy_eV_per_atom": -0.675, "structure_is_by_analogy": true}, {"formula": "K2Mn3Se4", "space_group": "Ibam", "share_of_atoms": 0.321, "formation_energy_eV_per_atom": -1.195, "structure_is_by_analogy": true}, {"formula": "MnSe", "space_group": "F-43m", "share_of_atoms": 0.143, "formation_energy_eV_per_atom": -0.94, "structure_is_from": "the Materials Project"}], "energy_above_that_mixture_meV_per_atom": 16}, "notes_on_the_results": {"notes": ["Through its 6 Se, Mn1 shares edges with 6 Mn, and corners with 4 Mn (Mn–Se–Mn 131°). Through its 6 Se, Mn2 shares a face with 1 Mn, edges with 6 Mn, and corners with 4 Mn (Mn–Se–Mn 127 to 133°). Through its 6 Se, Mn3 shares a face with 1 Mn, edges with 4 Mn, and corners with 6 Mn (Mn–Se–Mn 127 to 133°). That count leaves out K.", "The formation energy is relative to bcc K, antiferromagnetic δ-Mn (lower in r²SCAN than its usual form) and trigonal Se.", "The MnSe₂ in the mixture lies 46 meV per atom below a measured form, which is in space group Pa-3 (COD 1010097).", "The MnSe in the mixture lies 40 meV per atom below its usual form, which is in space group Fm-3m (COD 1541251).", "The relaxed crystal is itself among the listed phases, one built by analogy with a form of KV₅Se₈."]}, "run_times": {"relaxation_and_ground_state": ["The learned potential PET-OMat, first guess at the structure, which DFT may not use (14 atoms): 11 s on 4 vCPUs (Intel Xeon).", "r²SCAN single point (14 atoms, 36 k-points, spin-polarised): 22 s on 4 vCPUs (Intel Xeon).", "r²SCAN single point, 33 runs (spin-polarised): from 6 s (14 atoms, 120 k-points, light settings) to 58 s (28 atoms, 60 k-points, light settings) on 16 vCPUs, summing to 13 min.", "r²SCAN relaxation, 2 runs (spin-polarised, 6 steps): 49 s (28 atoms, 80 k-points) and 58 s (14 atoms, 144 k-points) on 16 vCPUs.", "r²SCAN single point with band energies, 2 runs (14 atoms, 360 k-points, spin-polarised): 70 s (bands at 10 k-points) and 1.7 min (bands at 225 k-points) on 16 vCPUs (Intel Xeon).", "Together these used 4.6 vCPU-hours."]}}